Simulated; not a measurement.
{"formula": "XeF2", "space_group": "I4/mmm", "property": "relaxed structure and formation energy", "method": {"name": "r²SCAN+rVV10", "program": "our DFT code", "known_error": "On crystals of molecules or chains in our tests, it missed measured formation enthalpies by 0.07 eV per atom and volumes by 3% on average; but in 131 F-rich crystals, r²SCAN+rVV10, mostly without a U, made every volume smaller than the measured one, by 6% on average. Its competing phases and elements may have used any of our builds. Put on one zero, their energies agreed within 0.13 meV per atom in nine of ten, but about one magnetic run in fifty ended in another state."}, "notes": ["A learned potential took the relaxation's first steps, and DFT finished it. No distortion of lower symmetry was looked for, except any that an order of spins or orbitals brings, so the crystal may be unstable against one.", "The values with spin–orbit coupling rest on a further run, with no atom moved. All the others leave it out. In our tests on six compounds, our DFT code and VASP differed by 0.01 eV per atom on average in the coupling's effect on the formation energy.", "The hull is built from a list of measured and predicted phases of these elements, in the same method. Most of those were relaxed by a learned potential and then loosely by DFT, which in a few left the potential's cell as it was.", "The cohesive energy is relative to free atoms, and not to free molecules.", "In a crystal of molecules, the gap in r²SCAN+rVV10 was typically 35 to 45% narrower than by G₀W₀ in our tests.", "With spin–orbit coupling a gap in r²SCAN+rVV10 is usually too narrow, so it needn't be nearer the real one than the gap without."], "structure": {"cell": {"a": 4.147, "c": 7.029}, "sites": [["Xe", "2a", 0, 0, 0], ["F", "4e", 0, 0, 0.2865]], "relaxed_in": "r²SCAN+rVV10", "before_relaxation": {"source": "a measured one from the Crystallography Open Database", "space_group": "I4/mmm", "cell": {"a": 4.315, "c": 6.99}, "sites": [["Xe", "2a", 0, 0, 0], ["F", "4e", 0, 0, 0.306]]}}, "values": {"formation_energy_eV_per_atom": -0.699, "energy_above_hull_meV_per_atom": 0, "cohesive_energy_eV_per_atom": 1.29, "band_gap_eV": 3.06, "gap_is_direct": false, "least_direct_gap_eV": 3.09, "density_g_per_cm3": 4.65, "volume_Å3_per_atom": 20.15, "magnetic_order": "none", "formation_energy_with_spin_orbit_eV_per_atom": -0.719, "band_gap_with_spin_orbit_eV": 2.77, "least_direct_gap_with_spin_orbit_eV": 2.8, "dimensions_of_bonding": 0, "is_polar": false, "nearest_neighbours_Å": {"Xe–F": 2.01}, "neighbours": {"Xe": "2 F at 2.01 Å (180° apart)", "F": "1 Xe at 2.01 Å"}, "lowest_mixture_of_other_formulas": [{"formula": "XeF3", "space_group": "P2_1/c", "share_of_atoms": 0.889, "formation_energy_eV_per_atom": -0.74, "structure_is_from": "the Materials Project"}, {"formula": "Xe", "space_group": "P6_3/mmc", "share_of_atoms": 0.111, "formation_energy_eV_per_atom": -0.171, "structure_is_from": "the Materials Project"}], "energy_above_that_mixture_meV_per_atom": -22}, "measured": ["Measured at an unlisted temperature: a = 4.315 Å and c = 6.990 Å (Siegel and Gebert, Journal of the American Chemical Society 85, 240, 1963; COD 4124682). The relaxed volume is 7.1% smaller. In the measured cell, the relaxed fractional coordinates put every atom within 0.14 Å of its measured place. One Xe atom's 2 nearest F in the measured crystal lie at a mean of 2.14 Å, and in the relaxed one the same atoms lie at a mean of 2.01 Å. Either the calculation or the measurement may be at fault, since published coordinates are often much less sure than the cell.", "The measured melting point is 402 K (quoted by Wikipedia).", "Measured: density 4.32 g/cm³ (tetragonal, single crystal, from unit cell, X-ray and neutron diffraction).", "Measured: density 4.32 g/cm³ (body-centred tetragonal, 298 K).", "Measured: formation enthalpy -162.8 kJ/mol (solid, 298.15 K).", "Measured: formation enthalpy -39.2 kcal/mol (solid, 298 K)."], "notes_on_the_results": {"notes": ["Its volume ends 7% smaller than in the measured structure from which it began. The calculation leaves out thermal and zero-point expansion.", "The strongest bonds, judged by their lengths, form separate XeF₂ groups, and the shortest contact between those is F–F at 2.98 Å.", "The formation energy is relative to Xe atoms and F₂ molecules.", "An estimate puts this formula's other structure higher. It rests on a stored DFT result in our DFT code's r²SCAN, shifted by a fit to the scale of our DFT code's r²SCAN+rVV10. Only the shift depends on a structure that a learned potential relaxed. The nearest is in space group P4_2/mnm, and is estimated to lie about 30 meV per atom higher.", "The relaxed crystal is itself among the listed phases, one from the Materials Project, and the Materials Project or the COD lists a sample in its space group.", "No moments survive from a start with parallel spins.", "The band gap is indirect, from the zone-boundary point k = (0, 0, 1) to a point near k = (0, 0, 0.75). At their nearest, the two edges' k-points lie 0.22 Å⁻¹ apart. The least direct gap lies at the zone-boundary point k = (0, 0, 1). Here k is in the reciprocal axes of the conventional cell."]}, "run_times": {"relaxation_and_ground_state": ["Our DFT code, r²SCAN+rVV10 single point, 2 runs (3 atoms): 5 s (128 k-points, spin-polarised) and 8 s (5×5×5 k-mesh) on 4 vCPUs (Intel Xeon).", "Our DFT code, r²SCAN+rVV10 relaxation, 2 runs (3 atoms): 13 s (128 k-points, 8 steps) and 14 s (600 k-points, 2 steps) on 4 vCPUs (Intel Xeon).", "Our DFT code, r²SCAN+rVV10 single point with band energies, 2 runs (3 atoms, 144 k-points): 5 s (bands at 91 k-points) and 6 s (bands at 9 k-points) on 4 vCPUs (Intel Xeon).", "Our DFT code, r²SCAN+rVV10+SOC single point with band energies, 2 runs (3 atoms, 5×5×5 k-mesh): 9 s (with a search for the band edges over many further k-points) and 10 s (bands at 9 k-points) on 4 vCPUs (Intel Xeon).", "Together these used 4.7 vCPU-minutes."]}}